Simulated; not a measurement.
{"formula": "Co2Fe3Sb(PO4)6", "space_group": "P1", "property": "Mössbauer parameters", "of": {"nucleus": "121Sb"}, "method": {"name": "r²SCAN", "program": "dft", "known_error": "In our tests its isomer shifts missed 16 measured ones by 0.5 mm/s on average, and its quadrupole couplings missed 83 measured ones of various elements, three of them Sb's, by 10% in the median."}, "notes": ["The parameters are for atoms at rest. Velocities are for the γ ray of 37.13 keV. They are calculated without the U, on the structure and in the magnetic order that r²SCAN+U gave. The coupling is eQVzz, for the ground level's tabulated quadrupole moment Q of −543 mb (Stone, IAEA, INDC(NDS)-0833, 2021).", "The hyperfine field rests on the calculated magnetic order, leaves out its orbital and dipolar parts, and isn't given as a value. At Sb in Pd₂MnSb it was 15% too large (Phys. Rev. C 13, OSTI 7362589).", "The isomer shift is against InSb, from the density at the nucleus by a straight line that is fitted to the measured shifts of 16 sites. In our tests that line put InSb itself at +0.47 mm/s, and not at zero. How well it ranks similar crystals hasn't been tested.", "Spin–orbit coupling is left out, which can move the gradients at and beside Sb. In our tests it moved some heavy elements' by next to nothing, and Bi's in Bi₂Se₃ by over half.", "The gradients are those of the magnetic state, whose order, uneven filling of the orbitals or slight distortion can give a site a gradient or an asymmetry that the structure's symmetry forbids.", "The remaining notes are on the crystal's structure and ground state.", "In our tests on oxides, the gap in r²SCAN with a U missed measured ones by 0.5 eV on average, and was about as often too wide as too narrow.", "r²SCAN+U can choose the wrong magnetic order, or give one to a crystal that really has none.", "With a U, an order of the d orbitals can distort a crystal far more than it really does."], "caution": "The crystal's structure or ground state is in some doubt; see the notes after the results.", "structure": {"cell": {"a": 8.481, "b": 8.482, "c": 8.484, "alpha": 60.72, "beta": 60.64, "gamma": 60.73}, "sites": [["Co", "1a", 0, 0, 0], ["Co", "1a", 0.4979, 0.4946, 0.4921], ["Fe", "1a", 0.144, 0.1443, 0.1446], ["Fe", "1a", 0.3546, 0.3542, 0.3559], ["Fe", "1a", 0.8567, 0.8558, 0.8565], ["Sb", "1a", 0.6425, 0.6425, 0.6432], ["P", "1a", 0.0469, 0.4523, 0.754], ["P", "1a", 0.2473, 0.958, 0.5457], ["P", "1a", 0.4524, 0.7538, 0.0476], ["P", "1a", 0.5463, 0.2469, 0.9591], ["P", "1a", 0.7539, 0.0471, 0.4538], ["P", "1a", 0.9593, 0.5459, 0.2471], ["O", "1a", 0.0579, 0.2557, 0.9101], ["O", "1a", 0.0927, 0.9365, 0.7435], ["O", "1a", 0.1095, 0.5041, 0.321], ["O", "1a", 0.1909, 0.9891, 0.387], ["O", "1a", 0.2381, 0.4434, 0.5887], ["O", "1a", 0.2551, 0.9087, 0.06], ["O", "1a", 0.3213, 0.1083, 0.504], ["O", "1a", 0.3876, 0.1899, 0.9906], ["O", "1a", 0.4145, 0.7543, 0.561], ["O", "1a", 0.444, 0.5885, 0.2391], ["O", "1a", 0.4913, 0.686, 0.8863], ["O", "1a", 0.5044, 0.3209, 0.1094], ["O", "1a", 0.5623, 0.4133, 0.7549], ["O", "1a", 0.5878, 0.2382, 0.446], ["O", "1a", 0.6096, 0.8221, 0.9976], ["O", "1a", 0.6863, 0.8854, 0.4932], ["O", "1a", 0.7443, 0.0924, 0.9376], ["O", "1a", 0.7552, 0.5623, 0.4138], ["O", "1a", 0.8217, 0.9981, 0.6108], ["O", "1a", 0.8851, 0.4914, 0.6868], ["O", "1a", 0.9089, 0.0597, 0.2568], ["O", "1a", 0.9387, 0.7435, 0.0921], ["O", "1a", 0.9899, 0.3874, 0.1907], ["O", "1a", 0.9971, 0.6096, 0.8221]], "relaxed_in": "r²SCAN+U (U = 2.3 eV on Co and 2.5 eV on Fe)", "starting_structure": "a calculated one from the Materials Project"}, "values": {"sites": {"Sb": {"isomer_shift_mm_per_s": 9.43, "quadrupole_coupling_mm_per_s": -0.09, "Vzz_1e21_V_per_m2": 0.21, "asymmetry": 0.72, "Vzz_axis": "at 23° to its shortest bond (to O)", "contact_hyperfine_field_T": null}}}, "ground_state": {"method": "r²SCAN+U", "program": "dft", "energy_above_hull_meV_per_atom": 23, "magnetic_order": "ferrimagnetic"}, "notes_on_the_results": {"notes": ["At Sb the calculation gives a contact hyperfine field of −10.5 T, counted as positive along the crystal's net spin moment.", "By Löwdin's projections, Sb's valence shell holds 0.93 s and 1.68 p electrons, of which the p orbital along the axis of Vzz holds 0.56 electrons, and the two across it 0.56 each on average. These counts move charge from anions to cations, so they compare only between sites with like neighbours, and to about 0.03 electron. In our tests an imbalance of under 0.2 electron followed the gradient poorly. In a few test crystals an s electron was worth about −19 mm/s of shift, and a p electron +1.", "The remaining notes are on the crystal's structure and ground state.", "The crystal's structure is within 0.1 Å of space group R3.", "The crystal's relaxation began in space group R3 with 36 atoms in the primitive cell, and didn't keep that symmetry.", "The electrons with a U may settle in several states, and this is the lowest that a search found in this cell."]}, "run_times": {"this_property": ["r²SCAN single point, 3 runs (36 atoms, spin-polarised): from 47 s (3×3×3 k-mesh) to 3.1 min (108 k-points) on 16 vCPUs (AMD EPYC), summing to 6.2 min.", "r²SCAN single point with electric field gradients (36 atoms, 108 k-points, spin-polarised): 2.9 min on 16 vCPUs (AMD EPYC).", "Together these used 2.4 vCPU-hours."]}}